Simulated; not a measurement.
{"formula": "Na2Mg(SeO4)2·2H2O", "space_group": "P-1", "property": "elastic stiffness", "method": {"name": "r²SCAN, from the stresses under strains of about 1% with the atoms relaxed, at 0 K", "program": "dft", "known_error": "In our tests of r²SCAN on semiconductors and insulators without moments, the bulk modulus was typically 6% from the measured one (167 crystals), and the shear modulus 4%, mostly too high (57)."}, "notes": ["The constants are the independent ones, in Voigt's notation, with x along a and y in the plane of a and b.", "The first three moduli are a polycrystal's, as Hill's means of Reuss's and Voigt's bounds, and they give the sound speeds and the Debye temperature. The hydrostatic bulk modulus is a single crystal's, in the limit of zero pressure. The minimum conductivity is Cahill's estimate of what vibrations alone would carry in the same solid fully disordered, at high temperature, and isn't the crystal's.", "An elastically stable crystal can still have unstable vibrations.", "The remaining notes are on the crystal's structure and ground state.", "The gap in r²SCAN is typically 20 to 30% too narrow, by our tests."], "structure": {"cell": {"a": 5.533, "b": 5.918, "c": 7.191, "alpha": 108.45, "beta": 98.67, "gamma": 107.39}, "sites": [["Na", "2i", 0.3405, 0.7171, 0.2521], ["Mg", "1a", 0, 0, 0], ["H", "2i", 0.079, 0.1545, 0.7002], ["H", "2i", 0.1419, 0.1202, 0.3901], ["Se", "2i", 0.3331, 0.6662, 0.7594], ["O", "2i", 0.068, 0.9588, 0.2703], ["O", "2i", 0.0912, 0.6678, 0.8705], ["O", "2i", 0.2846, 0.3643, 0.6274], ["O", "2i", 0.3501, 0.8319, 0.6163], ["O", "2i", 0.3919, 0.2301, 0.058]], "relaxed_in": "r²SCAN", "starting_structure": "a calculated one from the Open Quantum Materials Database"}, "values": {"bulk_modulus_GPa": 45.5, "shear_modulus_GPa": 25.3, "young_modulus_GPa": 64.0, "poisson_ratio": 0.27, "elastically_stable": true, "elastic_constants_GPa": {"C11": 104, "C12": 27.6, "C13": 19.7, "C22": 81.7, "C23": 29.1, "C33": 81.3, "C44": 24.8, "C55": 26.3, "C66": 21.5, "C14": 3.0, "C15": -1.0, "C16": -15.8, "C24": 4.1, "C25": 1.6, "C26": 7.0, "C34": 10.1, "C35": -1.8, "C36": -2.6, "C45": 0.4, "C46": -1.3, "C56": 3.5}, "density_g_per_cm3": 3.17, "hydrostatic_bulk_modulus_GPa": 44.4, "bulk_modulus_bounds_GPa": [44.4, 46.6], "shear_modulus_bounds_GPa": [23.3, 27.2], "universal_anisotropy_index": 0.89, "bulk_over_shear_modulus": 1.8, "young_moduli_along_x_y_z_GPa": [78.4, 60.6, 66.4], "linear_compressibilities_along_x_y_z_per_TPa": [6.84, 6.67, 9.05], "longitudinal_sound_speed_km_per_s": 4.99, "transverse_sound_speed_km_per_s": 2.82, "mean_sound_speed_km_per_s": 3.14, "debye_temperature_K": 423, "minimum_lattice_thermal_conductivity_W_per_m_K": 1.2}, "ground_state": {"method": "r²SCAN", "program": "dft", "energy_above_hull_meV_per_atom": 0, "magnetic_order": "none"}, "run_times": {"this_property": ["r²SCAN relaxation in a fixed cell for the elastic constants, 13 runs (19 atoms, 100 k-points): from 18 s to 27 s (both of those: 6 steps) on 16 vCPUs (AMD EPYC), summing to 4.4 min."]}}